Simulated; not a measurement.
{"formula": "BaCdP2O7", "space_group": "P-1", "property": "lattice thermal conductivity", "of": {"temperature_K": 600}, "method": {"name": "the phonons' Boltzmann equation with three-phonon, four-phonon and isotope scattering, and wave-like tunnelling between branches, on forces from r²SCAN", "program": "The DFT code, phono3py 4.13 and FourPhonon 1.3, with our own scripts for the force constants", "known_error": "In our tests near 300 K, some in PBEsol, crystals that were too anharmonic for this method or had imaginary modes came out at 0.3 to 4 times the measured value."}, "notes": ["Wavevectors q are in the reciprocal axes of the conventional cell.", "The remaining notes are on the crystal's structure and ground state.", "The gap in r²SCAN is typically 20 to 30% too narrow, by our tests."], "caution": "Some of these results are doubtful; see the notes after them.", "structure": {"cell": {"a": 5.667, "b": 7.049, "c": 7.655, "alpha": 78.61, "beta": 89.62, "gamma": 86.54}, "sites": [["Ba", "2i", 0.2352, 0.2356, 0.4365], ["Cd", "2i", 0.2116, 0.3471, 0.9008], ["P", "2i", 0.2797, 0.8337, 0.9052], ["P", "2i", 0.2811, 0.7315, 0.2991], ["O", "2i", 0.0657, 0.6082, 0.3141], ["O", "2i", 0.0893, 0.689, 0.892], ["O", "2i", 0.2308, 0.0313, 0.7904], ["O", "2i", 0.2674, 0.8735, 0.1068], ["O", "2i", 0.2739, 0.8584, 0.4371], ["O", "2i", 0.4755, 0.26, 0.1183], ["O", "2i", 0.4913, 0.3972, 0.6906]], "relaxed_in": "r²SCAN", "starting_structure": "a measured one from the Crystallography Open Database"}, "values": {"conductivity_W_per_m_K": null}, "ground_state": {"method": "r²SCAN", "program": "dft", "energy_above_hull_meV_per_atom": 0, "magnetic_order": "none"}, "notes_on_the_results": {"notes": ["The conductivity isn't settled, since at 600 K the calculated widths of its phonons are on average 9.5% of their frequencies, and we trust this perturbation theory only up to 8%. Without four-phonon scattering, whose calculated rates are unsure once they are so high, the mean width would be 6.3%. The fitted force constants give no imaginary phonon.", "The solution itself came to 0.83 W/(m K), as a mean over directions. That and the figures below may be far off, and count as no values. In our tests, crystals that were too anharmonic mostly came out at 0.4 to 0.9 times their measured conductivities, but CuI at 4 times. The force constants were fitted to the forces in 142 randomly displaced supercells, with Born charges found by perturbation theory with r²SCAN.", "By direction, the solution came to 0.98 W/(m K) along a, 0.69 along b and 0.81 along c.", "The heat capacity is 2.66 MJ/(m³ K). In displacements as large as classical thermal motion's, the cubic forces are 19% of the harmonic ones. The strongest bonds set that figure, which says little of a loosely held atom. Over all the modes, most of which carry little heat, the phonons' widths are on average 9.5% of their frequencies, and would be 6.3% without four-phonon scattering. Four-phonon collisions make 28% of the scattering of those that carry the heat.", "Half of the heat is carried by phonons below 54 cm⁻¹, and nine tenths below 910, in a spectrum that reaches 1221 and whose widest gap runs from 736 to 901. Half is carried by free paths of over 1.8 nm, in modes that hold 1.1% of the heat capacity. Half is carried by phonons that are faster than 2.1 km/s, and half by those that live longer than 0.95 ps. These medians follow whichever modes still carry the heat, so more scattering can raise them.", "By frequency, in steps of 200 cm⁻¹ from zero, the shares of the heat are 77, 6, 7, 0, 2 and 8%. By branch, counted from the lowest at each wavevector, the first 6 carry 20, 21, 12, 3, 3 and 2%, and the other 60 together 40%.", "These are the 8 modes with the largest shares of the heat on this mesh of 245 wavevectors, each with its number of equivalent wavevectors, its frequency, speed and lifetime, and their joint share: branch 3 at q = (0, 0, 1/5), ×2, 43 cm⁻¹, 4.4 km/s, 3.8 ps, 4.0%; branch 1 at q = (1/7, 0, 0), ×2, 18 cm⁻¹, 2.4 km/s, 9.5 ps, 2.8%; branch 3 at q = (1/7, 0, 0), ×2, 45 cm⁻¹, 4.4 km/s, 2.6 ps, 2.7%; branch 1 at q = (0, 1/7, 0), ×2, 14 cm⁻¹, 2.0 km/s, 17 ps, 2.6%; branch 2 at q = (1/7, 0, 1/5), ×2, 35 cm⁻¹, 2.6 km/s, 9.1 ps, 2.6%; branch 1 at q = (0, 0, 1/5), ×2, 20 cm⁻¹, 2.3 km/s, 8.7 ps, 2.6%; branch 2 at q = (0, 1/7, 0), ×2, 17 cm⁻¹, 2.5 km/s, 7.8 ps, 1.9%; branch 1 at q = (1/7, 1/7, 0), ×2, 26 cm⁻¹, 2.8 km/s, 5.3 ps, 1.8%. The modes nearest Γ also stand for the longer waves that the mesh misses, so their shares, and those of the lowest frequencies, depend on the mesh. The four-phonon rates are sampled at random, so the lifetime and share of a mode that is scattered mostly that way can be far off.", "It would be 25% higher without four-phonon scattering, the same with one isotope of each element, and the same by relaxation times. Tunnelling between modes gives 50% of it, or 0.42 W/(m K), which is left out of the shares of the heat above. Our own correction for the longest sound waves, which phono3py's mesh samples poorly, gives 8% of the conductivity. In grains of 100 nm, whose walls scatter every phonon, it is 0.80 W/(m K), or 96% as much. That includes 0.42 W/(m K) of tunnelling, which was calculated again with the walls' scattering added to the modes' widths. Of the heat in those grains, tunnelling aside, half is carried below 64 cm⁻¹ and nine tenths below 928, and the lowest three branches carry 49%. With tunnelling, the conductivity within such a grain is 0.95 W/(m K) along a, 0.67 along b and 0.78 along c. Tunnelling isn't calculated again for the mean values without four-phonon scattering and with one isotope of each element, but is held at 0.42 W/(m K).", "By the fitted force constants, the lowest optical mode at Γ is 53 cm⁻¹, with 65% of its kinetic energy on Cd, 17% on Ba and 13% on O; and the lowest mode of the waves that double the cell, at q = (0, 0, 1/2), is 35 cm⁻¹, with 64% of its kinetic energy on Cd, 18% on O and 10% on P. Under 40 cm⁻¹ the fit can be off by tens of cm⁻¹, and can hide a weak instability. A mode can be low because its atoms are heavy, so these shares needn't show which atom is held most loosely.", "At 600 K its phonons are strongly damped. Heat then also shifts their frequencies, which is left out, and can change the value by a third or more.", "A separate calculation of its harmonic spectrum, by frozen waves, found no imaginary mode at its own wavevectors."]}, "run_times": {"this_property": ["Drawing of randomly displaced supercells: 3 s on 4 vCPUs (AMD EPYC).", "r²SCAN single point, 122 runs: from 6 s (110 atoms, 2 k-points) to 30 s (88 atoms, 6 k-points) on 16 vCPUs, summing to 30 min.", "r²SCAN single point, 24 runs (66 atoms, 4 k-points): 25 to 30 s each on 4 vCPUs (AMD EPYC), summing to 11 min.", "r²SCAN DFPT permittivity and Born charges with their ground state (22 atoms, 36 k-points, further k-points of its own for the field's response): 24 s on 16 vCPUs (AMD EPYC).", "phono3py and FourPhonon, phonon Boltzmann transport with three-phonon scattering and randomly sampled four-phonon processes, after a fit of force constants to given forces (22 atoms, 245 three-phonon q-points): 22 min on 16 vCPUs (AMD EPYC).", "Together these used 15 vCPU-hours."]}}